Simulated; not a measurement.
{"step": "SiIOC(CH3)(CHC(CH3)(O))* → SiOC(CH3)(CHC(CH3)(O))* + I*", "face": "CsCl-type RuSi(110)", "about": "Part of a network of reactions for the thermal atomic layer deposition of RuSi on itself. The slab was cut from the crystal at rev-vdW-DF2's lattice (a = 2.931 Å), and is 6.3 Å thick, with its lowest 50% of atoms held and Ru and Si outermost. In rev-vdW-DF2 it had the lowest surface energy of 8 endings of 5 low-index faces that aren't polar, each in its smallest cell, at chemical potentials midway between those of the film's equilibria with its two neighbouring solids. In rev-vdW-DF2's tests of this slab with Cl, CO and an adatom, a finer k-mesh than the energies' moved an energy of adsorption by up to 0.03 eV (1.5%), a wider cell (where the site was the same) by 0.02 eV (1.1%), and more held layers by 0.04 eV (2.2%), where the percentages are of those energies' mean size. The film is taken to be this form of the crystal, though it may grow in another, or be amorphous.", "method": "Plane-wave PAW DFT in our DFT code. rev-vdW-DF2 made the structures and vibrations, from starts that learned potentials proposed, and r²SCAN+rVV10, optB88-vdW and RPBE are single points on those structures. optB88-vdW is close kin to rev-vdW-DF2, so their agreement shows little, and RPBE has no dispersion, so it binds large fragments too weakly. A star marks what is adsorbed. Each fragment is alone in its cell on a clean face, where a film that grows is crowded and rough. Energies are electronic, with no zero-point energy unless they say so. The slab is Ru32Si32, with its lowest 32 atoms held, in a cell of 0.97 nm² by 25 Å, with a dipole correction. Its k-mesh is 2×2 shifted for structures and 3×3 for energies, which are extrapolated from a Gaussian smearing of 0.2 eV. Each energy had a search for lower electronic states. rev-vdW-DF2's also tested for a magnet, and the other methods have spin only where it found one. Wavenumbers are with the slab held still, so by the reduced mass the stretch of a bond to one of its atoms is too low, by up to about half where that atom is much the lighter. Reactants and products are each at their lowest found, and apart, from runs that aren't among those timed here. Atoms count as bonded within 1.22 times the sum of their covalent radii plus 0.1 Å, and hollows of different stacking aren't told apart.", "search": "The learned potential PET-MAD began 18 scans and 40 guesses with the bonds half made, and refined the lowest, which it also tried at 24 other places. Another learned potential climbed from 32 copies of the lowest tops. DFT tried 4 of the lowest paths, and a lower one may exist. Moves between sites and conformers are taken to be faster than the step. One calculator jumped between all these structures, which is the likely cause of any warning on its trajectory's energy.", "known_errors": ["Against 15 barriers of small molecules on Ru, Rh, Ir and NiAl, derived from measurements (three are those of functionals that match molecular beams, one of them RPBE), the mean absolute error was 0.41 eV (46% of the mean size) in rev-vdW-DF2, 0.50 (55%) in r²SCAN+rVV10, 0.35 (39%) in optB88-vdW and 0.16 (18%) in RPBE. On average rev-vdW-DF2 put the 7 from the gas 0.56 eV (77%) too low, the 5 splittings on the surface 0.29 eV (31%) too low and the 3 recombinations 0.28 eV (22%) too high. In rev-vdW-DF2, 29 differences between them of over 0.2 eV (0.87 on average) were 58% off, and 86% had the right sign. So rev-vdW-DF2 missed our pass mark (0.2 eV and 25%, with differences under 50% off and 85% right in sign). RPBE met it. Trends between faces are barely tested. No measured case had a halogen, a precursor or a large ligand, or was on Mo or a silicide.", "A random 162 steps were searched again on PET-MAD alone, about three times as hard and from another seed. In rev-vdW-DF2 its top was over 0.1 eV lower (about 14% of a typical barrier) in 24, and that much higher in 11. Only 10 of the lower ones were converged saddles that lead to the products, and those were at most 0.5 eV lower.", "As a test of the program alone, VASP made r²SCAN+rVV10 single points on the same structures for 1099 steps of smaller fragments without spin. Its barriers differed from our DFT code's by a mean 0.004 eV (0.6% of their mean size), and by at most 0.03."], "outcome": "The top is a saddle that was converged on DFT's forces, with a negative curvature along its mode. DFT relaxations from its two sides gave the structures before and after it. Those could stop at 0.05 eV/Å, so either may be a shelf and no true minimum.", "top_above_the_reactants_eV": {"rev-vdW-DF2": 0.24, "r²SCAN+rVV10": 0.55, "optB88-vdW": 0.22, "RPBE": 0.76, "range": "0.54 eV, 122% of their mean size (0.33 eV without RPBE)"}, "reaction_energy_eV": {"rev-vdW-DF2": -0.03, "r²SCAN+rVV10": 0.0, "optB88-vdW": 0.02, "RPBE": -0.32, "range": "0.34 eV, of values near zero (0.05 eV without RPBE)", "signs": "too near zero to tell"}, "rates": {"about": "By transition-state theory, at kT/h over the highest in free energy of the top and the two sides, with no tunnelling, diffusion or count of equivalent paths. Where two fragments meet, a constant is per site, and is to be multiplied by both coverages. The adsorbate's atoms vibrate harmonically on a rigid slab, with imaginary modes and those under 50 cm⁻¹ raised to that, which understates the entropy of what is loosely bound.", "°C": [200, 300, 400], "forward": {"rev-vdW-DF2_zero_point_change_to_the_top_eV": -0.02, "rev-vdW-DF2_prefactor_over_the_top_at_300_°C_per_s": "3.1e+11", "log10_rate_constant_per_s": {"rev-vdW-DF2": [9.1, 9.5, 9.8], "r²SCAN+rVV10": [5.8, 6.8, 7.5], "optB88-vdW": [9.3, 9.7, 10.0], "RPBE": [3.5, 4.9, 5.9], "range": [5.8, 4.8, 4.1], "range_without_RPBE": [3.5, 2.9, 2.5]}}, "backward": {"rev-vdW-DF2_zero_point_change_to_the_top_eV": -0.02, "rev-vdW-DF2_prefactor_over_the_top_at_300_°C_per_s": "4.8e+10", "log10_rate_constant_per_s": {"rev-vdW-DF2": [8.1, 8.5, 8.8], "r²SCAN+rVV10": [5.0, 6.0, 6.7], "optB88-vdW": [8.8, 9.1, 9.3], "RPBE": [-0.6, 1.3, 2.7], "range": [9.4, 7.8, 6.6], "range_without_RPBE": [3.8, 3.1, 2.6]}}}, "in_rev-vdW-DF2": {"apart": {"SiIOC(CH3)(CHC(CH3)(O))*": "O to 1 Ru; C to 1 Ru; Si to 2 Ru and 1 Si", "SiOC(CH3)(CHC(CH3)(O))*": "O to 1 Ru; Si to 2 Ru and 1 Si", "I*": "I to 2 Ru"}, "along_the_path": {"before": {"eV_against_the_top_on_the_structures_mesh": -0.06, "parting_Si15–I16_Å": 2.72, "bonded": "C to 1 Ru (×3); O to 1 Si; Si to 1 Ru and 1 Si; I to 1 Ru"}, "top": {"eV_against_the_top_on_the_structures_mesh": 0.0, "parting_Si15–I16_Å": 3.29, "bonded": "C to 1 Ru (×3); O to 1 Si; Si to 1 Ru and 1 Si; I to 1 Ru"}, "after": {"eV_against_the_top_on_the_structures_mesh": -0.1, "parting_Si15–I16_Å": 4.07, "bonded": "C to 1 Ru (×3); O to 1 Si; Si to 1 Ru; I to 2 Ru and 1 Si"}}, "at_the_top": {"bonds_to_the_slab_Å": {"C5–Ru(s)": [2.53], "O6–Si(s)": [1.75], "C7–Ru(s)": [2.32], "C9–Ru(s)": [2.25], "Si15–Ru(s)": [2.39], "Si15–Si(s)": [2.92], "I16–Ru(s)": [2.75]}, "own_bonds_Å": {"C1–C5": 1.5, "C5–O6": 1.36, "C5–C7": 1.4, "C7–C9": 1.51, "C9–C10": 1.53, "C9–O14": 1.44, "O14–Si15": 1.64}, "bader_charge_e": -0.89, "bader_charges_e": {"C1": 0.03, "C5": 0.49, "O6": -1.31, "C7": -0.1, "C9": 0.32, "C10": 0.04, "O14": -1.36, "Si15": 1.13, "I16": -0.3}, "work_function_eV": {"clean": 5.14, "with_it": 4.66}, "d_band_centre_of_the_bonded_atoms_when_clean_eV": -1.33, "largest_move_of_a_slab_atom_Å": 0.38, "wavenumbers_cm-1": "34i 39 77 98 111 112 139 171 194 221 230 241 246 268 292 322 331 419 465 477 560 606 679 806 868 887 929 993 997 1020 1038 1133 1157 1275 1347 1352 1406 1413 1423 1428 1464 2907 2925 2987 3006 3014 3036 3069", "structure_Å": "C1 0.00 0.00 3.12; H2 -0.01 0.41 4.14; H3 -1.03 0.03 2.74; H4 0.35 -1.04 3.15; C5 0.91 0.86 2.30; O6 0.44 2.12 2.06; C7 2.28 0.59 2.16; H8 2.61 -0.35 2.60; C9 3.35 1.66 2.11; C10 3.17 2.83 3.08; H11 2.26 3.40 2.87; H12 4.03 3.50 3.00; H13 3.12 2.44 4.11; O14 4.57 1.02 2.53; Si15 5.83 0.03 2.20; I16 4.39 -2.90 2.55; Ru(s) 1.62 0.03 0.02; Si(s) 0.68 2.50 0.37; Ru(s) 3.26 2.37 -0.02; Si(s) 4.13 0.00 -0.18; Ru(s) 6.64 0.05 -0.06; Ru(s) 4.94 -2.41 -0.10"}}, "run_times": ["a search for a fragment's poses with the learned potential PET-MAD (80 atoms): 597 s on 16 vCPUs (AMD EPYC).", "a search for a step's saddles with the learned potential PET-MAD (80 atoms): 442 s on 16 vCPUs (Intel Xeon).", "rev-vdW-DF2 search for a saddle and its ends in our DFT code, with the learned potential PET-MAD choosing the steps, 2 runs (80 atoms): 206 to 861 s each on 16 vCPUs (AMD EPYC, Intel Xeon).", "rev-vdW-DF2 relaxation of a slab in our DFT code (64 atoms): 22 s on 16 vCPUs (AMD EPYC).", "rev-vdW-DF2 single point on a slab in our DFT code, with a search for lower electronic states, 3 runs (64 to 80 atoms): 13 to 203 s each on 16 vCPUs (AMD EPYC).", "r²SCAN+rVV10 single point on a slab in our DFT code, with a search for lower electronic states, 2 runs (64 to 80 atoms): 79 to 159 s each on 16 vCPUs (AMD EPYC).", "optB88-vdW single point on a slab in our DFT code, with a search for lower electronic states, 2 runs (64 to 80 atoms): 22 to 67 s each on 16 vCPUs (AMD EPYC).", "RPBE single point on a slab in our DFT code, with a search for lower electronic states, 2 runs (64 to 80 atoms): 19 to 153 s each on 16 vCPUs (AMD EPYC, Intel Xeon).", "searches for saddles and their ends with a learned potential, and not DFT (80 atoms): 43 s on one shared H100.", "rev-vdW-DF2 force constants of an adsorbate by finite differences in our DFT code, 3 runs (80 atoms): 390 to 1,998 s each on 16 vCPUs (AMD EPYC, Intel Xeon)."]}